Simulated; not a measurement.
{"formula": "NaBa4Ga2B8O18Br3", "space_group": "P4_2nm", "property": "band gap", "method": {"name": "HSE06, without phonons or spin–orbit coupling, but for the values that name the coupling", "program": "dft", "known_error": "In our tests on crystals other than halides to which it gave 4 to 6 eV, HSE06 missed 14 measured band gaps by 0.4 eV on average, nearly always too narrow, and 28 edges of absorption by as much, either way."}, "structure": {"cell": {"a": 12.259, "c": 6.899}, "sites": [["Na", "2a", 0, 0, 0.0077], ["Ba", "8d", 0.02, 0.2738, 0.3461], ["Ga", "4c", 0.2059, 0.2059, 0.8419], ["B", "4c", 0.2706, 0.2706, 0.2166], ["B", "4c", 0.3207, 0.3207, 0.5428], ["B", "8d", 0.0325, 0.7688, 0.806], ["O", "4c", 0.1997, 0.1997, 0.1075], ["O", "4c", 0.2517, 0.2517, 0.4241], ["O", "4c", 0.3053, 0.3053, 0.7472], ["O", "8d", 0.0592, 0.803, 0.9912], ["O", "8d", 0.0716, 0.2407, 0.7422], ["O", "8d", 0.1132, 0.7467, 0.6729], ["Br", "2a", 0, 0, 0.4257], ["Br", "4b", 0, 0.5, 0.077]], "relaxed_in": "r²SCAN", "starting_structure": "a calculated one from the Materials Project"}, "values": {"band_gap_eV": 4.83, "gap_type": "direct", "valence_top_at": "Γ", "conduction_bottom_at": "Γ", "least_direct_gap_eV": 4.83, "band_gap_with_spin_orbit_eV": 4.81}, "ground_state": {"method": "r²SCAN", "program": "dft", "energy_above_hull_meV_per_atom": 0, "band_gap_eV": 4.13, "magnetic_order": "none"}, "notes_on_the_results": {"notes": ["The gap with spin–orbit coupling is HSE06's, less the 0.02 eV that the coupling takes from the gap in r²SCAN on this structure."]}, "run_times": {"this_property": ["HSE06 single point with band energies (72 atoms, 4 k-points, bands at 2 k-points): 47 s on 32 vCPUs (AMD EPYC).", "r²SCAN+SOC single point with band energies (72 atoms, 8 k-points, with a search for the band edges over many further k-points): 9.1 min on 16 vCPUs (AMD EPYC).", "Together these used 2.8 vCPU-hours.", "Of these, the runs added for a study of the band edges with spin–orbit coupling (methods run: r²SCAN+SOC) used 2.4 vCPU-hours.", "A calculation may also rest on runs that weren't added for it."]}}